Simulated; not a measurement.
{"fragment": "CH3C(O)2CC(CH)O", "formula": "C5H4O3", "face": "Ru(10-15)", "about": "Part of a network of reactions for the thermal atomic layer deposition of Ru on itself. The slab was cut from the crystal at rev-vdW-DF2's lattice (a = 2.711, c = 4.276 Å), and is 7.2 Å thick, with its lowest 50% of atoms held. It has narrow (0001) terraces, between steps of both close-packed sorts. In rev-vdW-DF2's tests of this slab with Cl, CO and an adatom, a finer k-mesh than the energies' moved an energy of adsorption by up to 0.01 eV (0.6%), a wider cell (where the site was the same) by 0.01 eV (0.6%), and more held layers by 0.13 eV (7.0%), where the percentages are of those energies' mean size.", "method": "Plane-wave PAW DFT. rev-vdW-DF2 made the structures and vibrations, from starts that learned potentials proposed, and r²SCAN+rVV10, optB88-vdW and RPBE are single points on those structures. optB88-vdW is close kin to rev-vdW-DF2, so their agreement shows little, and RPBE has no dispersion, so it binds large fragments too weakly. A star marks what is adsorbed. Each fragment is alone in its cell on a clean face, where a film that grows is crowded and rough. Energies are electronic, with no zero-point energy unless they say so. The slab is Ru80, with its lowest 40 atoms held, in a cell of 1.35 nm² by 25 Å, with a dipole correction. Its k-mesh is 2×2 shifted for structures and 3×3 for energies, which are extrapolated from a Gaussian smearing of 0.2 eV. Each energy had a search for lower electronic states. rev-vdW-DF2's also tested for a magnet, and the other methods have spin only where it found one. Free molecules and solids were relaxed in rev-vdW-DF2 too, in cells and meshes of their own, and each method has one cutoff for them and the slab. Atoms count as bonded within 1.22 times the sum of their covalent radii plus 0.1 Å, and hollows of different stacking aren't told apart. Wavenumbers are with the slab held still, so by the reduced mass the stretch of a bond to one of its atoms is too low, by up to about half where that atom is much the lighter.", "search": "The learned potential PET-MAD relaxed 112 starts, which were made by docking it at random sites. It then tried 96 changes to the lowest. Another learned potential relaxed 144 more starts. DFT relaxed 5 of the proposed structures.", "known_errors": ["Against 9 binding energies of H, O and small molecules on Ru, Rh and Ir, derived from measurements, the mean absolute error was 0.33 eV (29% of the mean size) in rev-vdW-DF2, 0.49 (43%) in r²SCAN+rVV10, 0.33 (29%) in optB88-vdW and 0.29 (25%) in RPBE. In rev-vdW-DF2, all of them were too strong. RPBE's error is mostly that of NH₃ and two alkanes, which it binds too weakly or not at all. In rev-vdW-DF2, 7 differences between them of over 0.2 eV (0.61 on average) were 25% off, and 100% had the right sign. So rev-vdW-DF2 missed our pass mark (0.2 eV and 25%, with differences under 50% off and 85% right in sign). Trends between faces are barely tested. No measured case had a halogen, a precursor or a large ligand, or was on Mo or a compound.", "A random 75 early fragments were searched again, about three times as hard and from another seed. In rev-vdW-DF2 that found a state over 0.1 eV lower (3% of a mean formation energy) in 6 of them, by at most 0.8 eV. The larger ones among them had had about 50 to 65 starts on PET-MAD, where later ones have 112."], "first_starts_that_became_something_else_on_PET-MAD": {"CH3C(O)CC(CH)O* + O*": 20, "CH3C(O)C(O)C(CH)O*": 15, "cyclo[C(CH3)(O)CC(O)CHO]*": 3, "CH3C(O)O* + CHC(C)O*": 2, "others": 4}, "formation_energy_eV": {"reaction": "5 CH4(g) + 3 H2O(g) → CH3C(O)2CC(CH)O* + 11 H2(g)", "rev-vdW-DF2": 4.39, "r²SCAN+rVV10": 4.81, "optB88-vdW": 4.34, "RPBE": 7.53, "range": "3.19 eV, 61% of their mean size (0.47 eV without RPBE)", "signs": "agree"}, "in_rev-vdW-DF2": {"bonded": "C to 2 Ru (×2); C to 1 Ru; O to 1 Ru (×2); O to 2 Ru", "bonds_to_the_slab_Å": {"C1–Ru(s)": [2.04, 2.14], "C3–Ru(s)": [2.53], "O4–Ru(s)": [2.09], "C5–Ru(s)": [2.07, 2.1], "O11–Ru(s)": [2.04, 2.12], "O12–Ru(s)": [2.0]}, "own_bonds_Å": {"C1–C3": 1.47, "C3–O4": 1.32, "C3–C5": 1.47, "C5–C6": 1.54, "C6–C7": 1.52, "C6–O11": 1.48, "C6–O12": 1.38}, "bader_charge_e": -1.9, "bader_charges_e": {"C1": -0.34, "C3": 0.63, "O4": -1.04, "C5": -0.32, "C6": 0.94, "C7": 0.03, "O11": -0.93, "O12": -0.97}, "work_function_eV": {"clean": 4.87, "with_it": 4.82}, "d_band_centre_of_the_bonded_atoms_when_clean_eV": -1.45, "largest_move_of_a_slab_atom_Å": 0.09, "wavenumbers_cm-1": "131 180 202 225 273 279 297 319 327 382 397 431 478 528 575 620 638 655 692 736 861 890 928 1036 1084 1087 1119 1191 1218 1339 1421 1426 2953 2954 3030 3037", "poses_and_their_eV_above_it_on_the_structures_mesh": [["C to 2 Ru (×2); C to 1 Ru; O to 1 Ru (×2); O to 2 Ru", 0.0], ["C to 2 Ru (×2); O to 1 Ru (×2); O to 2 Ru", 0.07], ["C to 3 Ru; C to 1 Ru; O to 1 Ru; C to 2 Ru; O to 2 Ru (×2)", 0.3], ["C to 2 Ru (×2); O to 1 Ru (×2); O to 2 Ru", 0.33], ["C to 2 Ru (×2); C to 1 Ru; O to 1 Ru; O to 2 Ru (×2)", 0.33]], "structure_Å": "C1 0.00 0.00 0.66; H2 -0.29 -0.82 1.34; C3 -0.85 1.18 0.84; O4 -2.09 0.98 1.23; C5 -0.32 2.54 0.61; C6 -1.02 3.73 1.29; C7 -0.69 3.84 2.77; H8 -1.19 4.72 3.19; H9 -1.04 2.94 3.29; H10 0.40 3.94 2.91; O11 -0.55 4.97 0.64; O12 -2.39 3.70 1.12; Ru(s) -0.42 -0.29 -1.41; Ru(s) 1.87 -0.01 -0.15; Ru(s) -2.81 0.83 -0.72; Ru(s) -0.71 2.42 -1.46; Ru(s) 1.59 2.67 -0.16; Ru(s) -1.02 5.13 -1.42; Ru(s) 1.29 5.36 -0.15; Ru(s) -3.08 3.55 -0.75"}, "run_times": ["a search for a fragment's poses with the learned potential PET-MAD (92 atoms): 881 s on 16 vCPUs (AMD EPYC).", "relaxations with a learned potential, and not DFT (92 atoms): 33 s on one shared H100.", "rev-vdW-DF2 relaxation of a slab, 6 runs (80 to 92 atoms): 45 to 285 s each on 16 vCPUs (AMD EPYC, Intel Xeon).", "rev-vdW-DF2 single point on a slab, with a search for lower electronic states, 4 runs (80 to 92 atoms): 31 to 1,211 s each on 16 vCPUs (AMD EPYC, Intel Xeon).", "r²SCAN+rVV10 single point on a slab, with a search for lower electronic states, 2 runs (80 to 92 atoms): 170 to 581 s each on 16 vCPUs (AMD EPYC, Intel Xeon).", "optB88-vdW single point on a slab, with a search for lower electronic states, 2 runs (80 to 92 atoms): 45 to 340 s each on 16 vCPUs (AMD EPYC, Intel Xeon).", "RPBE single point on a slab, with a search for lower electronic states, 2 runs (80 to 92 atoms): 39 to 58 s each on 16 vCPUs (AMD EPYC).", "rev-vdW-DF2 force constants of an adsorbate by finite differences in the DFT code, 2 runs (92 atoms): 1,015 to 1,457 s each on 16 vCPUs (AMD EPYC, Intel Xeon)."]}